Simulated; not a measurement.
{"formula": "Fe3NiPt12", "space_group": "P4/mmm", "property": "electric field gradients and quadrupole couplings", "method": {"name": "r²SCAN", "program": "our DFT code", "known_error": "These runs use our DFT code's usual PAW data, as the ground state did."}, "notes": ["The gradients are for atoms at rest. Vzz is the tensor's principal value of largest size. A coupling is the size of eQVzz/h, for the isotope's tabulated quadrupole moment Q (Stone, IAEA, INDC(NDS)-0833, 2021). A site's number counts its element's sites in the structure's order.", "Spin–orbit coupling is left out, which can move the gradients at and beside Pt. In our tests it moved some heavy elements' by next to nothing, and Bi's in Bi₂Se₃ by over half.", "The gradients are those of the magnetic state, whose order, uneven filling of the orbitals or slight distortion can give a site a gradient or an asymmetry that the structure's symmetry forbids. Where it makes a site's atoms differ, the largest is given. An NQR line leaves out the hyperfine field of that order, which would split it.", "The remaining notes are on the crystal's structure and ground state.", "r²SCAN puts the magnetic metals Cr, Fe and Co too low in energy beside many of their compounds, so one that has been made can seem unstable, most of all where that element is among its competing phases.", "r²SCAN can give a metal moments that are too large, or that the real one lacks, and can choose the wrong order."], "caution": "Some of these results are doubtful; see the notes after them.", "structure": {"cell": {"a": 3.885, "c": 15.47}, "sites": [["Fe", "1a", 0, 0, 0], ["Fe", "2g", 0, 0, 0.2545], ["Ni", "1b", 0, 0, 0.5], ["Pt", "1c", 0.5, 0.5, 0], ["Pt", "1d", 0.5, 0.5, 0.5], ["Pt", "2h", 0.5, 0.5, 0.2504], ["Pt", "4i", 0, 0.5, 0.1255], ["Pt", "4i", 0, 0.5, 0.375]], "relaxed_in": "r²SCAN", "starting_structure": "a calculated one from the Alexandria database"}, "values": {"sites": {"Fe1": {"Vzz_1e21_V_per_m2": 0.25, "asymmetry": 0.0}, "Fe2": {"Vzz_1e21_V_per_m2": -0.18, "asymmetry": 0.0}, "Ni": {"Vzz_1e21_V_per_m2": -10.1, "asymmetry": 0.0, "isotope": "61Ni", "quadrupole_coupling_size_MHz": 39.6, "highest_NQR_line_MHz": 19.8}, "Pt1": {"Vzz_1e21_V_per_m2": -6.02, "asymmetry": 0.0, "Vzz_axis": "along c"}, "Pt2": {"Vzz_1e21_V_per_m2": -4.91, "asymmetry": 0.0, "Vzz_axis": "along c"}, "Pt3": {"Vzz_1e21_V_per_m2": -6.44, "asymmetry": 0.0, "Vzz_axis": "along c"}, "Pt4": {"Vzz_1e21_V_per_m2": -6.12, "asymmetry": 0.01, "Vzz_axis": "at right angles to c"}, "Pt5": {"Vzz_1e21_V_per_m2": -4.57, "asymmetry": 0.12, "Vzz_axis": "at right angles to c"}}}, "ground_state": {"method": "r²SCAN", "program": "our DFT code", "energy_above_hull_meV_per_atom": 11, "magnetic_order": "ferromagnetic"}, "notes_on_the_results": {"notes": ["By Löwdin's projections in our DFT code, Pt1's d orbitals hold 9.00 electrons, and dxy + dx²−y² − (dxz + dyz)/2 − dz² is +0.06, with z along the axis of Vzz; Pt3's d orbitals hold 9.00 electrons, and dxy + dx²−y² − (dxz + dyz)/2 − dz² is +0.07, with z along the axis of Vzz; Pt4's d orbitals hold 9.00 electrons, and dxy + dx²−y² − (dxz + dyz)/2 − dz² is +0.07, with z along the axis of Vzz. These counts move charge from anions to cations, so they compare only between sites with like neighbours, and to about 0.03 electron. A positive imbalance makes Vzz more positive, but uneven p orbitals, which aren't counted, often outweigh it.", "The gradient at Pt1, Pt2, Pt3, Pt4 and Pt5 is what is left of large parts that cancel.", "The gradient at Ni is less sure than the known error says. In our repeats of gradients over 0.3 × 10²¹ V/m² that passed our other checks, our DFT code's and VASP's sizes differed by over a quarter at 17 of 48 sites of Ni, against 4% of the sites of most other elements.", "At Fe1, Fe2 and Ni, a coarser mesh of k-points may change the gradient by up to a quarter, or by 0.04 × 10²¹ V/m² where it is small.", "We haven't compared a gradient at Pt1, Pt2, Pt3, Pt4 and Pt5 with measurement, so the known error doesn't cover it."]}, "run_times": {"this_property": ["Our DFT code, r²SCAN single point with electric field gradients (16 atoms, 768 k-points, spin-polarised): 39 s on 16 vCPUs (AMD EPYC).", "Our DFT code, r²SCAN single point with electric field gradients on a coarser k-mesh as a check (16 atoms, 392 k-points, spin-polarised): 3.3 min on 4 vCPUs (Intel Xeon).", "Our DFT code, r²SCAN single point (16 atoms, 864 k-points, spin-polarised): 75 s on 16 vCPUs (AMD EPYC).", "Together these used 44 vCPU-minutes."]}}